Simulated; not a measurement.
{"formula": "Ca2NbPt3Si4", "space_group": "P-4m2", "property": "optical response and colour of a metal", "method": {"name": "r²SCAN", "program": "dft", "known_error": "In our tests on 21 metals, its reflectance near 633 nm missed the measured one by 4 percentage points in the median, but by 19 to 28 in copper, TiN and AuAl₂, and in an earlier test by 38 in VN."}, "notes": ["The spectrum is that of independent particles, without local fields or spin–orbit coupling. The free electrons' damping isn't calculated, but taken as 0.1 eV. The transitions between bands are smeared by 0.1 eV, and their lifetimes, which would smooth peaks and dips, are left out.", "A reflectance is a flat surface's at normal incidence, and the colour is that of its mirror reflection in daylight. They and ε are means over polarisations. The film is free-standing and has that mean ε, and the sunlight is AM1.5G. The sphere is far smaller than the wavelength, and a value for a range is a mean over photon energy. The dip is the lowest clear local minimum from 390 to 750 nm, and its place is only rough.", "The lowest plasmon is taken as the first energy at which ε₁ rises through zero with an ε₂ under 2, or under 5 if that zero is sharp. The strongest peak of energy loss can lie far higher. Over 8 eV ε₁ often grazes zero, so the plasmon can be many eV wide, and another zero could have counted. Its energy hasn't been tested against measurement."], "structure": {"cell": {"a": 4.131, "c": 10.52}, "sites": [["Ca", "2g", 0, 0.5, 0.2575], ["Nb", "1a", 0, 0, 0], ["Pt", "1b", 0.5, 0.5, 0], ["Pt", "2g", 0, 0.5, 0.6211], ["Si", "1c", 0.5, 0.5, 0.5], ["Si", "1d", 0, 0, 0.5], ["Si", "2g", 0, 0.5, 0.8556]], "relaxed_in": "r²SCAN", "starting_structure": "a calculated one from the Alexandria database"}, "values": {"unscreened_plasma_energy_of_free_electrons_eV": 3.4, "least_unscreened_plasma_energy_over_polarisations_eV": 1.26, "polarisation_of_plasmon_and_onset": "across c", "lowest_plasmon_eV": 17.43, "interband_onset_eV": null, "reflectance_percent": {"450 nm": 52, "550 nm": 61, "633 nm": 54, "650 nm": 54}, "permittivity_at_633_nm": {"ε1": 2.8, "ε2": 23}, "dip_in_reflectance": {"wavelength_nm": 660, "reflectance_percent": 54}, "interband_ε2": {"0.5 eV": 51, "0.75 eV": 38, "1 eV": 28, "1.25 eV": 28, "1.5 eV": 24, "2 eV": 24, "3 eV": 8.8, "5 eV": 8.6}, "colour_CIELAB": {"L*": 81, "a*": -4, "b*": 7, "C*": 8}, "sunlight_absorbed_by_an_opaque_piece_percent": 42, "daylight_through_a_10_nm_film_percent": 22, "width_of_hyperbolic_range_eV": 0.0, "absorption_of_a_small_sphere_in_water_um2_per_um3": {"400 to 700 nm": 20, "700 to 1350 nm": 5.3}, "mean_interband_ε2_from_800_to_2500_nm": 32}, "ground_state": {"method": "r²SCAN", "program": "dft", "energy_above_hull_meV_per_atom": 68, "magnetic_order": "none"}, "notes_on_the_results": {"notes": ["The free electrons' plasma energy is 3.40 eV (4.1 across c and 1.3 along c). The plasmon is given for light polarised across c, where the crystal conducts best. That polarisation's ε₁ first rises through zero at 3.76 eV, but with an ε₂ of 6.2 that is too damped to count as a plasmon. The lowest zero that is sharp, or has little loss, is the plasmon at 17.43 eV.", "Up to 8 eV, the mean ε₂ of the transitions between bands has a local peak of 8.6 at 5.0 eV. For light polarised across c, the ε₂ of the transitions between bands is already over 1 at 0.3 eV, the lowest energy that is looked at, so no onset is given. A clear window, in which it stays under 1 just above the plasmon, is looked for only where the plasmon lies under 5 eV.", "At 633 nm, by axis, ε is −0.43 + 18i across c and 9.3 + 34i along c. Depending on the polarisation, it reflects 52% across c and 58% along c, a contrast of 6 points.", "The absorption of a small sphere of it in water has no strong, clear peak between 0.5 and 5 eV, but rises to 46 μm² per μm³ by 5 eV. The sphere's plasmon needs ε₁ near −3.5 and a small ε₂.", "From 0.3 eV, the lowest energy that is looked at, to 2.04 eV, ε₁ is negative for one polarisation and positive for another, and that is the widest of several such stretches. But to count as hyperbolic it has to be larger in size than ε₂ in both, and no such range is 0.05 eV wide. Within that stretch it comes nearest at 0.62 eV, where ε is −34 + 52i across c and 22 + 33i along c."]}, "run_times": {"this_property": ["r²SCAN single point with independent-particle optics (10 atoms, 324 k-points, 162-point k-mesh for the optics, 136 bands, k·p interpolation between the k-points): 88 s on 4 vCPUs (AMD EPYC)."]}}